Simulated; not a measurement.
{"formula": "Pt2Al3", "space_group": "P-3m1", "property": "relaxed structure and formation energy", "method": {"name": "r²SCAN", "program": "our DFT code", "known_error": "On alloys and other crystals with few anions or none in our tests, it missed measured formation enthalpies by 0.05 eV per atom and volumes by 1.5% on average."}, "notes": ["A learned potential took the relaxation's first steps, and DFT finished it. No distortion of lower symmetry was looked for, except any that an order of spins or orbitals brings, so the crystal may be unstable against one.", "The values with spin–orbit coupling rest on a further run, with no atom moved. All the others leave it out. In our tests on six compounds, our DFT code and VASP differed by 0.01 eV per atom on average in the coupling's effect on the formation energy.", "The hull is built from a list of measured and predicted phases of these elements, in the same method. Most of those were relaxed by a learned potential and then loosely by DFT, which in a few left the potential's cell as it was.", "In our tests the cohesive energies of 22 transition metals missed by 0.4 eV per atom on average, and a compound carries its elements' errors in proportion.", "The states at the Fermi level are averaged over about 0.1 eV.", "A label such as Al1 counts that element's sites, in the structure's order.", "The formation energy is relative to fcc Pt and fcc Al.", "The relaxed crystal is itself among the listed phases, one from the Materials Project."], "caution": "Some of these results are doubtful; see the notes after them.", "values": {"formation_energy_eV_per_atom": -1.083, "energy_above_hull_meV_per_atom": 0, "cohesive_energy_eV_per_atom": 5.51, "band_gap_eV": 0.0, "states_at_fermi_level_per_eV_per_atom": 0.17, "unenhanced_sommerfeld_coefficient_mJ_per_K2_per_mol_of_atoms": 0.39, "density_g_per_cm3": 9.82, "volume_Å3_per_atom": 15.93, "magnetic_order": "none", "formation_energy_with_spin_orbit_eV_per_atom": -1.064, "band_gap_with_spin_orbit_eV": 0.0, "states_at_fermi_level_with_spin_orbit_per_eV_per_atom": 0.17, "dimensions_of_bonding": 3, "is_polar": false, "nearest_neighbours_Å": {"Pt–Al": 2.5}, "neighbours": {"Pt": "8 Al at 2.50 to 2.70 Å and 3 Pt at 2.98 Å", "Al1": "6 Pt at 2.58 Å and 6 Al at 3.04 Å", "Al2": "5 Pt (1 at 2.50, 3 at 2.62 and 1 at 2.70 Å) and 6 Al (3 at 2.87 and 3 at 3.04 Å)"}, "lowest_mixture_of_other_formulas": [{"formula": "PtAl2", "space_group": "Fm-3m", "share_of_atoms": 0.6, "formation_energy_eV_per_atom": -0.966, "structure_is_from": "the Materials Project"}, {"formula": "PtAl", "space_group": "P2_13", "share_of_atoms": 0.4, "formation_energy_eV_per_atom": -1.11, "structure_is_from": "the Materials Project"}], "energy_above_that_mixture_meV_per_atom": -59}, "measured": ["The measured melting point is 1800 K, by thermal analysis (quoted by Tshawe, thesis, 2008).", "Measured on Pt2Al3 (phase not stated): density 9.862 g/cm³ (phase stable below 1794 K, X-ray).", "Measured: formation enthalpy -475 kJ/mol, or -0.9846 eV/atom (quoted from the de Boer and Pretorius compilations).", "Measured: formation enthalpy -475 kJ/mol (quoted from the de Boer and Pretorius compilations)."], "structure": {"cell": {"a": 4.208, "c": 5.196}, "sites": [["Pt", "2d", "1/3", "2/3", 0.1661], ["Al", "1a", 0, 0, 0], ["Al", "2d", "1/3", "2/3", 0.647]], "relaxed_in": "r²SCAN", "before_relaxation": {"source": "a calculated one from the Materials Project", "space_group": "P-3m1", "cell": {"a": 4.207, "c": 5.189}, "sites": [["Pt", "2d", "1/3", "2/3", 0.1661], ["Al", "1a", 0, 0, 0], ["Al", "2d", "1/3", "2/3", 0.6468]]}}, "notes_on_the_results": {"notes": ["Learned potentials relaxed some other structures of this formula and put them higher, and DFT didn't calculate them, so one may still be lower.", "No lower state came from starting with parallel spins."]}, "run_times": {"relaxation_and_ground_state": ["Our DFT code, r²SCAN single point, 5 runs (5 atoms): from 2 s (525 k-points, light settings) to 8 s (525 k-points, spin-polarised, light settings) on 4 vCPUs (AMD EPYC), summing to 24 s.", "Our DFT code, r²SCAN relaxation (5 atoms, 525 k-points, 4 steps): 8 s on 4 vCPUs (AMD EPYC).", "Our DFT code, r²SCAN single point with band energies (5 atoms, 800 k-points, bands at 330 k-points): 7 s on 4 vCPUs (AMD EPYC).", "Our DFT code, r²SCAN single point with density of states (5 atoms, 288 k-points, 2,304-point k-mesh for the density of states): 4 s on 4 vCPUs (AMD EPYC).", "Our DFT code, r²SCAN+SOC single point with density of states (5 atoms, 288 k-points, 2,304-point k-mesh for the density of states): 11 s on 16 vCPUs (AMD EPYC).", "Together these used 5.8 vCPU-minutes."]}}